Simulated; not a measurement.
{"step": "Ni(tmeda)Cl2* + Al(CH3)2* → Ni(tmeda)Cl* + Al(CH3)2Cl*", "abbreviations": {"tmeda": "tetramethylethylenediamine, C6H16N2"}, "face": "Ni(111)", "about": "Part of a network of reactions for the thermal atomic layer deposition of Ni on itself. The slab was cut from the crystal at rev-vdW-DF2's lattice (a = 3.497 Å), and is 6.1 Å thick, with its lowest 50% of atoms held. It's a magnet in rev-vdW-DF2, with up to 0.7 μB on an atom, and the learned potentials that proposed its structures take no spin. In rev-vdW-DF2's tests of this slab with Cl, CO and an adatom, a finer k-mesh than the energies' moved an energy of adsorption by up to 0.01 eV (0.8%), a wider cell (where the site was the same) by 0.007 eV (0.4%), and more held layers by 0.01 eV (0.6%), where the percentages are of those energies' mean size. r²SCAN+rVV10 makes the clean slab a stronger magnet than rev-vdW-DF2 does (0.81 μB an atom against 0.65), and can stand apart on it: counted from CH₄ and H₂, it puts a C atom 0.48 eV higher, against at most 0.13 on the pure metals without spin.", "method": "Plane-wave PAW DFT in our DFT code. rev-vdW-DF2 made the structures and vibrations, from starts that learned potentials proposed, and r²SCAN+rVV10, optB88-vdW and RPBE are single points on those structures. optB88-vdW is close kin to rev-vdW-DF2, so their agreement shows little, and RPBE has no dispersion, so it binds large fragments too weakly. A star marks what is adsorbed. Each fragment is alone in its cell on a clean face, where a film that grows is crowded and rough. Energies are electronic, with no zero-point energy unless they say so. The slab is Ni100, with its lowest 50 atoms held, in a cell of 1.32 nm² by 25 Å, with a dipole correction. Its k-mesh is 2×2 shifted for structures and 2×2 shifted for energies, which are extrapolated from a Gaussian smearing of 0.2 eV. Each energy had a search for lower electronic states. rev-vdW-DF2's also tested for a magnet, and the other methods have spin only where it found one. Wavenumbers are with the slab held still, so by the reduced mass the stretch of a bond to one of its atoms is too low, by up to about half where that atom is much the lighter. Reactants and products are each at their lowest found, and apart, from runs that aren't among those timed here. For a metal complex that any cycle doses, a whole silane, H2, O2, O3 and N2O, that is only among the forms in which it lands from the gas. Atoms count as bonded within 1.22 times the sum of their covalent radii plus 0.1 Å, and hollows of different stacking aren't told apart.", "search": "The learned potential PET-MAD began 36 scans and 80 guesses with the bonds half made, and refined the lowest. DFT tried 1 of the lowest paths, and a lower one may exist. Moves between sites and conformers are taken to be faster than the step. One calculator jumped between all these structures, which is the likely cause of any warning on its trajectory's energy.", "known_errors": ["Against 15 barriers of small molecules on Ru, Rh, Ir and NiAl, derived from measurements (three are those of functionals that match molecular beams, one of them RPBE), the mean absolute error was 0.41 eV (46% of the mean size) in rev-vdW-DF2, 0.50 (55%) in r²SCAN+rVV10, 0.35 (39%) in optB88-vdW and 0.16 (18%) in RPBE. On average rev-vdW-DF2 put the 7 from the gas 0.56 eV (77%) too low, the 5 splittings on the surface 0.29 eV (31%) too low and the 3 recombinations 0.28 eV (22%) too high. In rev-vdW-DF2, 29 differences between them of over 0.2 eV (0.87 on average) were 58% off, and 86% had the right sign. So rev-vdW-DF2 missed our pass mark (0.2 eV and 25%, with differences under 50% off and 85% right in sign). RPBE met it. Trends between faces are barely tested. No measured case had a halogen, a precursor or a large ligand, or was on Mo or a silicide.", "In all 26 whole reactions that were checked against tabulated enthalpies (of metal halides, carbonyls and RuO₄), all four methods put the way from the gaseous precursor to the film too far uphill, by a mean 1.6 to 1.9 eV a molecule (47% to 57% of the mean size). Their spread doesn't show this error, and how it's shared among the steps is unknown.", "A random 162 steps were searched again on PET-MAD alone, about three times as hard and from another seed. In rev-vdW-DF2 its top was over 0.1 eV lower (about 14% of a typical barrier) in 24, and that much higher in 11. Only 10 of the lower ones were converged saddles that lead to the products, and those were at most 0.5 eV lower.", "As a test of the program alone, VASP made r²SCAN+rVV10 single points on the same structures for 1099 steps of smaller fragments without spin. Its barriers differed from our DFT code's by a mean 0.004 eV (0.6% of their mean size), and by at most 0.03."], "outcome": "On the lowest proposed path DFT couldn't converge this step's saddle, so the barrier is only an estimate, which may be too high or too low. The top is no stationary point: DFT relaxed it with its reacting coordinates held where PET-MAD's path was highest, and with springs on any other bond within the adsorbate that was about to part. ", "reaction_energy_eV": {"rev-vdW-DF2": -0.92, "r²SCAN+rVV10": -0.9, "optB88-vdW": -0.88, "RPBE": -0.72, "range": "0.20 eV, 23% of their mean size (0.04 eV without RPBE)", "signs": "agree"}, "in_rev-vdW-DF2": {"apart": {"Ni(tmeda)Cl2*": "Ni to 1 Ni; Cl to 1 Ni; Cl to 2 Ni", "Al(CH3)2*": "Al to 3 Ni; C to 1 Ni", "Al(CH3)2Cl*": "Al to 3 Ni; C to 1 Ni; Cl to 3 Ni", "Ni(tmeda)Cl*": "Ni to 3 Ni; Cl to 1 Ni"}, "at_the_top": {"bonds_to_the_slab_Å": {"Ni1–Ni(s)": [2.62], "Cl26–Ni(s)": [2.37, 2.38, 2.4], "Cl27–Ni(s)": [2.3, 2.31], "Al28–Ni(s)": [2.43, 2.49, 2.76]}, "own_bonds_Å": {"Ni1–N6": 2.14, "C2–N6": 1.48, "N6–C7": 1.48, "N6–C11": 1.48, "C11–C14": 1.51, "Ni1–N17": 2.22, "C14–N17": 1.48, "N17–C18": 1.48, "N17–C22": 1.48, "Ni1–Cl26": 2.29, "Ni1–Cl27": 2.39, "Al28–C29": 2.0, "Al28–C33": 2.0}, "bader_charge_e": 0.33, "bader_charges_e": {"Ni1": 0.61, "C2": 0.29, "N6": -0.94, "C7": 0.28, "C11": 0.31, "C14": 0.31, "N17": -0.94, "C18": 0.28, "C22": 0.31, "Cl26": -0.51, "Cl27": -0.52, "Al28": 2.04, "C29": -0.68, "C33": -0.68}, "work_function_eV": {"clean": 5.34, "with_it": 3.59}, "d_band_centre_of_the_bonded_atoms_when_clean_eV": -1.46, "moment_of_the_cell_μB": {"clean": 64.57, "with_it": 64.36}, "largest_move_of_a_slab_atom_Å": 0.08, "structure_Å": "Ni1 0.00 0.00 2.51; C2 -1.16 1.42 4.79; H3 -0.21 1.05 5.20; H4 -1.90 1.53 5.60; H5 -0.97 2.41 4.34; N6 -1.67 0.52 3.73; C7 -2.84 1.16 3.10; H8 -2.53 2.10 2.62; H9 -3.26 0.50 2.33; H10 -3.62 1.38 3.86; C11 -2.12 -0.77 4.31; H12 -2.87 -0.59 5.11; H13 -2.61 -1.34 3.51; C14 -0.94 -1.53 4.87; H15 -1.28 -2.49 5.31; H16 -0.46 -0.96 5.68; N17 0.07 -1.79 3.82; C18 -0.30 -3.01 3.09; H19 0.45 -3.21 2.30; H20 -0.32 -3.88 3.77; H21 -1.28 -2.90 2.60; C22 1.39 -2.02 4.46; H23 2.12 -2.30 3.69; H24 1.31 -2.84 5.20; H25 1.73 -1.10 4.96; Cl26 0.22 2.20 1.90; Cl27 2.31 -0.32 1.97; Al28 -0.06 6.24 2.10; C29 1.43 7.03 3.17; H30 1.00 7.80 3.85; H31 2.24 7.50 2.59; H32 1.87 6.23 3.79; C33 -1.46 5.50 3.32; H34 -0.97 4.90 4.11; H35 -1.98 6.34 3.81; H36 -2.22 4.88 2.82; Ni(s) 0.20 0.78 0.01; Ni(s) -1.03 2.97 0.03; Ni(s) 1.52 2.98 0.04; Ni(s) 1.48 -1.36 0.07; Ni(s) 2.78 0.81 0.03; Ni(s) 1.48 7.23 0.03; Ni(s) 0.25 5.11 -0.03; Ni(s) -0.98 7.23 0.01"}}, "notes": ["Ni(tmeda)Cl2* is taken as it lands from the gas, with no full bond from its Ni to the slab. A form with one may be much lower, and may be the one in which it lands on another face.", "Whatever has over nine atoms other than H is in a wider cell than the rest. Each energy is taken against its own cell's clean slab.", "In rev-vdW-DF2, r²SCAN+rVV10, optB88-vdW the top lies below the reactants or the products, so the barrier is only the rise to the higher of those."], "doubts": ["Some of these results are doubtful; see the notes after them."], "notes_on_the_results": {"doubts": ["Al(CH3)2Cl* has a pose 0.14 eV lower in rev-vdW-DF2 that counts as broken, though its Al–C distance is only 2.81 Å, so its energy depends on where a bond is taken to end."]}, "run_times": ["a search for a fragment's poses with the learned potential PET-MAD (127 atoms): 1,421 s on 16 vCPUs (Intel Xeon).", "a search for a step's saddles with the learned potential PET-MAD (136 atoms): 5,213 s on 16 vCPUs (Intel Xeon).", "rev-vdW-DF2 search for a saddle and its ends in our DFT code, with the learned potential PET-MAD choosing the steps (136 atoms): 3,811 s on 16 vCPUs (AMD EPYC).", "rev-vdW-DF2 relaxation of a slab in our DFT code (100 atoms): 535 s on 16 vCPUs (Intel Xeon).", "rev-vdW-DF2 single point on a slab in our DFT code, with a search for lower electronic states, 3 runs (100 to 136 atoms): 339 to 577 s each on 16 vCPUs (AMD EPYC, Intel Xeon).", "r²SCAN+rVV10 single point on a slab in our DFT code, with a search for lower electronic states, 2 runs (100 to 136 atoms): 732 to 1,119 s each on 16 vCPUs (AMD EPYC, Intel Xeon).", "optB88-vdW single point on a slab in our DFT code, with a search for lower electronic states, 2 runs (100 to 136 atoms): 526 to 610 s each on 16 vCPUs (Intel Xeon).", "RPBE single point on a slab in our DFT code, with a search for lower electronic states, 2 runs (100 to 136 atoms): 389 to 786 s each on 16 vCPUs (Intel Xeon).", "rev-vdW-DF2 force constants of an adsorbate by finite differences in our DFT code, 6 runs (136 atoms): 2,030 to 3,301 s each on 16 vCPUs (AMD EPYC, Intel Xeon)."]}